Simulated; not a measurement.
{"formula": "Sc6In2B", "space_group": "Fm-3m", "property": "Bader charges", "method": {"name": "r²SCAN, with Bader's analysis of the density", "program": "our DFT code", "known_error": "In our tests on over 100 crystals, our DFT code's and VASP's mean charges of an element differed by 0.01 e in the median, and by about 0.3 e at most, in perchlorates, where our DFT code's match a calculation with all the electrons."}, "notes": ["A Bader charge is not an oxidation state: in a salt it's usually smaller, and in an alloy it also counts how the atoms share the space.", "Our own script averages the atoms' charges, and gives any maximum of the density on a bond between two like atoms of a non-metal or metalloid to those atoms.", "Electrons between the atoms, as in an electride, count as an atom's unless the density has a maximum there."], "values": {"mean_charges_e": {"Sc": 1.31, "In": -2.36, "B": -2.54}, "mean_basin_volumes_Å3": {"Sc": 14.0, "In": 42.4, "B": 20.6}, "electrons_outside_the_atoms_per_formula_unit": 0.63}, "structure": {"cell": {"a": 9.204}, "sites": [["Sc", "24e", 0.2482, 0, 0], ["In", "8c", 0.25, 0.25, 0.25], ["B", "4a", 0, 0, 0]], "relaxed_in": "r²SCAN", "starting_structure": "a calculated one from the Alexandria database"}, "ground_state": {"method": "r²SCAN", "program": "our DFT code", "energy_above_hull_meV_per_atom": 0, "magnetic_order": "none"}, "notes_on_the_results": {"notes": ["The density has maxima away from the nuclei, whose 0.63 electrons per formula unit belong to no atom.", "The basins leave out 3% of the cell, where the density is under 0.001 electrons per bohr³ or belongs to no atom."]}, "run_times": {"this_property": ["Our DFT code, r²SCAN single point with Bader charges (9 atoms, 8×8×8 k-mesh): 16 s on 4 vCPUs (AMD EPYC)."]}}